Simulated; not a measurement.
{"formula": "Ca2MgWO6", "space_group": "P2_1/c", "property": "point defect", "of": {"defect": "Mg vacancy"}, "method": {"name": "HSE06 supercell at one k-point, with the atoms held where r²SCAN left them after a search in PBEsol, and corrected for its size", "program": "VASP 6.6.1, with our DFT code for the band gap and the permittivities, and pydefect 0.10.1 for the correction", "known_error": "This sort of defect wasn't checked systematically, but donors' levels deeper than 0.1 eV were 0.3 eV from measured ones on average, and anion vacancies' 0.5 eV; it binds localised holes less deeply than our study in r²SCAN, by up to 2 eV in the widest gaps."}, "notes": ["Charges from +4 to −2 were calculated, in a supercell of 80 atoms whose images lie 10.8 Å apart. There, at one mean-value k-point, away from Γ, VASP relaxed 55 defect structures with PBEsol, and then, with r²SCAN, the best at each charge that the defect held. A relaxation stops, often at its first step in the second functional, once it is predicted to gain under 4 meV more in the first or 8 meV in the second, and that gain is counted. One that runs out of steps may have up to 50 meV left. The size correction (after Kumagai and Oba) uses a static permittivity of 18 to 21 by axis.", "At a charge of 0 or above, the vacancy's holes can bond the anions around it in many ways. So further starting structures brought those anions together, or moved one towards the empty site. The most promising new structures, if any, were also relaxed in r²SCAN, and count where it finds them clearly lower. A still lower one isn't ruled out.", "Only the nearest neighbours are listed, so longer bonds may be left out.", "The remaining notes are on the crystal's structure and ground state.", "In a wide-gap oxide of Ti, V, Nb, Ta, Mo or W, the gap in r²SCAN is typically 0 to 15% below the measured edge of absorption, by our tests."], "caution": "Some of these results are doubtful; see the notes after them.", "values": {"host_band_gap_eV": 4.85, "stable_charges": [4, 2, -2], "further_charges_may_be_stable": true, "transition_levels": [{"charges": "+4/+2", "above_valence_band_eV": null, "below_conduction_band_eV": null}, {"charges": "+2/-2", "above_valence_band_eV": 1.44, "below_conduction_band_eV": 3.41}]}, "structure": {"cell": {"a": 5.402, "b": 5.556, "c": 9.396, "beta": 124.95}, "sites": [["Ca", "4e", 0.2362, 0.0509, 0.7478], ["Mg", "2a", 0, 0, 0], ["W", "2d", 0.5, 0, 0.5], ["O", "4e", 0.17, 0.1953, 0.4563], ["O", "4e", 0.2589, 0.7162, 0.4509], ["O", "4e", 0.3483, 0.0276, 0.2595]], "relaxed_in": "r²SCAN", "starting_structure": "a measured one from the Crystallography Open Database"}, "ground_state": {"method": "r²SCAN", "program": "our DFT code", "energy_above_hull_meV_per_atom": 0, "magnetic_order": "none"}, "notes_on_the_results": {"notes": ["VASP then ran HSE06 on seven of the defect's structures and on the perfect cell, with the atoms held. Those are the states that were stable in r²SCAN or might become so, and the hybrid hasn't tested any other charge. The valence-band top is the perfect cell's highest level, moved by r²SCAN's step from its k-point to the true top, and the gap of 4.8 eV is HSE06's by our DFT code. These values leave out spin–orbit coupling, which narrows the ground state's gap by 0.08 eV.", "A hybrid can put a charge's structures and spins in another order than r²SCAN does, and tends to favour bonds between anions. So any other one that r²SCAN had relaxed was to be repeated too, if by r²SCAN's differences of energy it would come within 0.2 eV of being stable in HSE06, or within 0.8 eV where it has more such bonds than r²SCAN's choice. None came so near.", "As the Fermi level rises through the gap, the defect's charge goes from +4 to +2, then −2. (+2/−2) lies 1.44 eV above the valence-band top and 3.41 eV below the conduction-band bottom. It takes more than one electron at once (negative U), and there the charge +1 lies 0.12 eV higher, 0 lies 0.39 eV higher and −1 lies 0.28 eV higher.", "At a charge of −2, its 6 nearest O (at first 2.07 Å away) move about 0.15 Å outwards. At a charge of +2, one O atom nearby moves 1.8 Å, and then has 2 O at 1.47 Å. At a charge of +4, one O atom nearby moves 1.8 Å, into the empty site, and then has 2 O at 1.45 Å, while one other O atom moves 1.3 Å, and 4 atoms have between them formed 3 O–O bonds of 1.44 Å.", "At a charge of +3, HSE06 leaves a force of 1.7 eV/Å, net of any in the perfect cell, on an atom of a localised state that misses being stable by 0.27 eV, so that state might gain up to some tenths of an eV by relaxing. With self-interaction taken out, the study in r²SCAN traps a hole 1.48 eV from the valence-band top, at a charge of −1. Methods can differ by half an eV or more on such a carrier, even on one structure.", "Where this defect's charge is +4, +3, +2 or +1, an atom has left its site, or a carrier lies some way off, so the defect has no clear centre. The size correction's point charge is then put at whichever of several places, among the defect's parts, makes the correction largest. One point charge describes so extended a defect only roughly, so those energies and their levels are less sure.", "The study in r²SCAN has these doubts, which the hybrid hasn't tested. With the Fermi level at the valence-band top, W on Mg's site and a distant vacancy of W together may cost less, so there this vacancy may turn into such a pair.", "In the study in r²SCAN, the last hole at a charge of +4 is bound hardly more deeply, if at all, than one that traps itself in the perfect crystal, which gains 0.85 eV with its self-interaction avoided. So it may belong or pass to the host, and that charge may not be stable. In such a compound of W, HSE06's gap may be too wide as well as too narrow, and the levels' depths err with it.", "At one or more charges, the potentials at the distant atoms, on which the correction for the supercell's size is aligned, disagree among themselves. So that correction is unusually uncertain there, and the values that it's likeliest to spoil aren't given."]}, "run_times": {"this_property": ["Our DFT code, r²SCAN single point (20 atoms, 36 k-points): 10 s on 4 vCPUs (AMD EPYC).", "Our DFT code, HSE06 single point with band energies (20 atoms, 24 k-points, bands at 4 k-points): 66 s on 16 vCPUs (AMD EPYC).", "Our DFT code, r²SCAN single point with band energies (20 atoms, 90 k-points, bands at 4 k-points): 12 s on 4 vCPUs (AMD EPYC).", "Our DFT code, r²SCAN DFPT Γ-point phonons, permittivity and Born charges with their ground state (20 atoms, 36 k-points, further k-points of its own for the field's response): 56 s on 16 vCPUs (AMD EPYC).", "pydefect, finite-size charge corrections, 64 runs: 1 to 4 s each on 4 vCPUs, summing to 2.9 min.", "Its runs, timed or not, include those on the perfect crystal, and the semilocal search for the defect's structures."]}}